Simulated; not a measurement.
{"series": "A molecule breaks one of a surface atom's bonds (the proton's relay: none; the surface: Si(100)-(2×1), with one F on each dimer atom; the site: 1; the bond: to *Si (a back bond); the atom's end groups: F₃; the atom's bonds to the solid: 1; the earlier steps: 2 × F₂; the reacting element: Sn)", "what_changes": "the etchant", "about": "These values are gathered from the members' own records, and the series may have further members that aren't given here. A pair of members is compared in the methods that have both. The methods disagree on it if two put it in opposite orders, each by more than any stated margin, and it's otherwise too close to tell if one is within that margin. Signs are counted likewise. A percentage is null where the mean size is within the margin. Agreement between methods doesn't show that they're right.", "quantities": [{"quantity": "the reaction energy, in eV", "methods_and_checks": ["Plane-wave PAW DFT on slabs in VASP 6.6.1, with no zero-point terms. A learned potential proposed the structures, r²SCAN+rVV10 converged them, and any other method is a single point on those. Where 17 saddles from the same search were set against experiments, mostly for small molecules on silicon and metals, r²SCAN+rVV10's energy from the gas was off by 0.38 eV on average (70% of their mean size), and too low in 16. Against seven measured activation energies of eliminations from silanes, halodisilanes and germanes in the gas, r²SCAN+rVV10 with zero-point terms was off by 0.18 eV on average (8%), and missed our mark on the changes between like reactions (0.28 eV off, or about 100% of their mean size). On those molecules ωB97M-V (7%) and CCSD(T) (5%) met our marks. The highest step of one atom's removal didn't predict the measured activation energies of eight whole etches of Si and SiO₂, and missed our mark. Three of those, all by halogens or their atoms, had a stage for which no path to a stable product was found, and the other five were off by 0.8 eV on average (about 80%). These checks, and any counts of repeated searches, are from calculations in our DFT code, another code. The quickest 26 of 28 steps that were searched afresh in both codes had the same sort of outcome, though in one a search found only a part of the path. Their r²SCAN+rVV10 barriers and other energies differed by a mean 0.018 eV (under 2%), and by at most 0.05 eV but for two reaction energies (0.13 and 0.28 eV), whose searches probably found different products. The other 2 weren't compared. RPBE has no dispersion term, so can put a state that dispersion binds, as it does a large adsorbed molecule, far too high. The methods' agreement is therefore also counted without it."], "members": [{"member": "F₂", "note": "Its own record lists a doubt. A search for the etchant's first reaction there has a record of its own. Earlier steps left its group in a pit, and the value includes the relief of any strain there.", "r²SCAN+rVV10": -5.51, "HSE06-D3(BJ)": -5.44, "rev-vdW-DF2": -5.29, "RPBE": -6.12}, {"member": "HF", "note": "Earlier steps left its group in a pit, and the value includes the relief of any strain there.", "r²SCAN+rVV10": 0.77, "HSE06-D3(BJ)": 0.78, "rev-vdW-DF2": 0.71, "RPBE": -0.33}], "agreement": {"margin": 0.03, "all methods but RPBE": {"on_each_member's_sign": {"agree": 2, "disagree": 0}, "on_each_pair's_order": {"agree": 1, "disagree": 0}}, "all methods": {"on_each_member's_sign": {"agree": 1, "disagree": 1}, "on_each_pair's_order": {"agree": 1, "disagree": 0}}, "HSE06-D3(BJ) against r²SCAN+rVV10": {"on_each_member's_sign": {"agree": 2, "disagree": 0}, "on_each_pair's_order": {"agree": 1, "disagree": 0}, "mean_difference": 0.04, "mean_absolute_difference_as_percent_of_the_mean_size": 1.3, "mean_absolute_difference_in_changes_between_members_as_percent_of_their_mean_size": 1.0}, "rev-vdW-DF2 against r²SCAN+rVV10": {"on_each_member's_sign": {"agree": 2, "disagree": 0}, "on_each_pair's_order": {"agree": 1, "disagree": 0}, "mean_difference": 0.08, "mean_absolute_difference_as_percent_of_the_mean_size": 4.5, "mean_absolute_difference_in_changes_between_members_as_percent_of_their_mean_size": 4.5}, "RPBE against r²SCAN+rVV10": {"on_each_member's_sign": {"agree": 1, "disagree": 1}, "on_each_pair's_order": {"agree": 1, "disagree": 0}, "mean_difference": -0.855, "mean_absolute_difference_as_percent_of_the_mean_size": 27.2, "mean_absolute_difference_in_changes_between_members_as_percent_of_their_mean_size": 7.8}}}]}